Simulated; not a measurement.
{"formula": "BaTi(PO4)2", "space_group": "C2/m", "property": "Seebeck coefficient against doping and temperature", "of": {"carriers": "holes"}, "method": {"name": "Boltzmann equation at a constant relaxation time, on HSE06's bands with spin–orbit coupling, as our own script fitted them to its levels and r²SCAN's", "program": "The DFT code and BoltzTraP2 26.3.1", "known_error": "In our only tests with gaps over 1 eV in r²SCAN, on three oxides and TiCoSb, whose gaps reach 2.2 eV, it fell short of all 14 measured coefficients, typically by a third."}, "notes": ["BoltzTraP2 interpolated the bands from 231 k-points that symmetry leaves distinct, and misses further points near the edges by about 1 meV.", "Each mass is that of one parabolic band with as many holes and the same conductivity or Seebeck coefficient.", "While one sign of carrier conducts, the coefficient depends on how the relaxation time changes with energy, and not on its length. The second set of values has scattering in proportion to the density of states, which in doped crystals missed measurements by more, nearly always falling short, and sometimes had the wrong sign.", "Doping only moves the Fermi level in the static crystal's bands, which is crude at 10²¹ per cm³. Phonon drag and polarons are left out, and whether the crystal can be so doped or so heated isn't calculated.", "The remaining notes are on the crystal's structure and ground state.", "In a wide-gap oxide of Ti, V, Nb, Ta, Mo or W, the gap in r²SCAN is typically 0 to 15% below the measured edge of absorption, by our tests."], "caution": "Some of these results are doubtful; see the notes after them.", "values": {"net_doping_per_cm3": [1e+18, 1e+19, 1e+20, 1e+21], "seebeck_coefficient_microvolt_per_K": {"300 K": [689, 491, 295, 114], "600 K": [762, 564, 366, 172], "900 K": [802, 604, 406, 210]}, "seebeck_coefficient_with_scattering_by_density_of_states_microvolt_per_K": {"300 K": [636, 438, 247, 93], "600 K": [724, 526, 328, 139], "900 K": [763, 565, 367, 170]}, "seebeck_coefficient_by_axis_microvolt_per_K": {"best conducting": {"300 K": [686, 488, 292, 112], "600 K": [756, 558, 360, 164], "900 K": [791, 593, 394, 197]}, "second": {"300 K": [693, 495, 299, 114], "600 K": [761, 563, 365, 170], "900 K": [800, 601, 403, 207]}, "third": {"300 K": [688, 490, 297, 152], "600 K": [851, 653, 457, 276], "900 K": [907, 708, 510, 313]}}, "conductivity_over_relaxation_time_1e18_per_ohm_m_s": {"300 K": [0.011, 0.11, 1.1, 10], "600 K": [0.0097, 0.097, 0.97, 9.1], "900 K": [0.008, 0.08, 0.8, 7.5]}, "conductivity_over_relaxation_time_by_axis_1e18_per_ohm_m_s": {"best conducting": {"300 K": [0.021, 0.21, 2.1, 19], "600 K": [0.018, 0.18, 1.8, 16], "900 K": [0.014, 0.14, 1.4, 13]}, "second": {"300 K": [0.012, 0.12, 1.2, 11], "600 K": [0.01, 0.1, 1.0, 9.5], "900 K": [0.0084, 0.084, 0.83, 7.8]}, "third": {"300 K": [0.001, 0.01, 0.1, 0.91], "600 K": [0.0012, 0.012, 0.12, 1.4], "900 K": [0.0016, 0.016, 0.17, 1.8]}}, "fermi_level_below_the_valence_band_top_eV": {"300 K": [-0.14, -0.08, -0.02, 0.07], "600 K": [-0.34, -0.22, -0.1, 0.04], "900 K": [-0.56, -0.39, -0.21, -0.01]}, "conductivity_mass_in_electron_masses": {"300 K": [2.5, 2.5, 2.5, 2.7], "600 K": [2.9, 2.9, 2.9, 3.1], "900 K": [3.5, 3.5, 3.5, 3.8]}, "seebeck_mass_in_electron_masses": {"300 K": [4.5, 4.5, 4.5, 4.2], "600 K": [4.0, 4.0, 4.0, 3.7], "900 K": [3.6, 3.6, 3.6, 3.5]}, "highest_power_factor_over_relaxation_time_1e10_W_per_m_K2_s": {"300 K": 15, "600 K": 27, "900 K": 33}, "doping_at_that_power_factor_per_cm3": {"300 K": 5e+20, "600 K": 1e+21, "900 K": 1e+21}, "seebeck_coefficient_at_that_power_factor_microvolt_per_K": {"300 K": 159, "600 K": 175, "900 K": 210}, "gap_of_these_bands_eV": 4.45}, "structure": {"cell": {"a": 8.294, "b": 5.205, "c": 7.739, "beta": 94.32}, "sites": [["Ba", "2a", 0, 0, 0], ["Ti", "2c", 0, 0, 0.5], ["P", "4i", 0.3655, 0, 0.7081], ["O", "4i", 0.2233, 0, 0.5696], ["O", "4i", 0.3158, 0, 0.8922], ["O", "8j", 0.03, 0.2591, 0.3204]], "relaxed_in": "r²SCAN", "starting_structure": "a calculated one from the Materials Project"}, "ground_state": {"method": "r²SCAN", "program": "dft", "energy_above_hull_meV_per_atom": 0, "magnetic_order": "none"}, "notes_on_the_results": {"notes": ["The bands are r²SCAN's, corrected by a fit to HSE06's own levels at 53 k-points. Near the edges the fit misses a point that is left out of it by about 2 meV, on average.", "The bands have a gap of 4.45 eV, against a gap of 3.14 eV in r²SCAN with spin–orbit coupling.", "Within 0.3 eV of their top, the valence bands have maxima at the zone-boundary point k = (0, 0, 0.5) (one valley), at Γ (one valley, 0.14 eV lower), at the zone-boundary point k = (1, 0, 0) (one valley, 0.21 eV lower) and at Γ (one valley, 0.30 eV lower). Here k is in the reciprocal axes of the conventional cell. Valleys with a barrier of under 15 meV between them count as one.", "The values without an axis are for grains of all orientations side by side. In so low a symmetry the axes are the conductivity's principal ones, which are found anew at each doping and temperature. It can conduct under 5% as well along the third as it does at best, so the coefficient there is of little use.", "The highest power factor is sought among the dopings of 10¹⁷ to 10²¹ per cm³ that give the coefficient the carriers' own sign, and leave the Fermi level within 0.5 eV of the gap. At 900 K it is still rising at one of those limits."]}, "run_times": {"this_property": ["r²SCAN+SOC single point with band energies, 5 runs (12 atoms, 63 k-points): from 11 s (bands at 4 k-points) to 24 s (bands at 99 k-points) on 16 vCPUs (AMD EPYC), summing to 84 s.", "Gaussian-process model of a hybrid's correction to the bands, 3 runs: 1 s each on 4 vCPUs, summing to 3 s.", "HSE06+SOC single point with band energies, 2 runs (12 atoms, 30 k-points, light settings): 64 s (bands at 18 k-points) and 67 s (bands at 23 k-points) on 16 vCPUs (AMD EPYC).", "BoltzTraP2, band interpolation and Boltzmann transport (12 atoms, 9 bands, 231 irreducible k-points): 4 s on 4 vCPUs (AMD EPYC).", "BoltzTraP2, band interpolation and search for valleys (12 atoms, 9 bands, 231 irreducible k-points): 2 s on 4 vCPUs (AMD EPYC).", "Together these used 58 vCPU-minutes."]}}